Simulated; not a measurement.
{"formula": "Ba2CeCrO6", "space_group": "I4/mmm", "property": "orbital make-up of the electronic states", "method": {"name": "r²SCAN+U (U = 1 eV on Ce and 1 eV on Cr), with Löwdin's projections of the states", "program": "dft", "known_error": "We haven't tested it with a U on an f shell, and without a U another choice of orbitals often changes a share by 10 to 60% of itself, and typically moves a centre by 0.1 eV, or by 0.3 for an early metal's d and 0.7 for a metal's p."}, "notes": ["The DFT code projects the states on free atoms' orbitals, made orthogonal by Löwdin's method, and our own script averages over energy, so counts and shares are approximate.", "A shell's centre is the mean energy of the middle 80% of its filled states, over all its element's atoms, and its marks are the means around their 10% and 90% points. Its count includes its share of the bonds, so a formally empty shell has one too.", "What a shell has below the lowest energy that is counted, as in the 2s bands of N, O and F, is left out, so its count can be short.", "Energies are from the valence-band top, and states are counted down to −12 eV, or −17 for Ba 5p. A shell may have gaps between its marks, so its centre is a mean and needn't be a level. Weight in a distant band can pull a mark far out, and the centre too.", "The U lowers the filled states of the shell that it acts on and raises the empty ones, so these figures depend on its size.", "The shares of the highest filled and the lowest empty state are means over any states that are degenerate with them. Those within 0.3 eV can differ, since a flatter band nearby can outweigh that state.", "The rest of the states lies in shells that aren't named, such as most elements' outer s, or in no orbital, as between the atoms. Most metals' empty p shells aren't projected on, so their neighbours' counts and shares take in part of that weight.", "The empty d shell of Ba is projected on for the shares, and not for the counts.", "The d shells of Ba and Ce are wide enough to take in part of the neighbours' states, so their weight in the filled states can be too high.", "These states are calculated without spin–orbit coupling, which would split Ba 5p and Ce 4f.", "The remaining notes are on the crystal's structure and ground state.", "r²SCAN+U can choose the wrong magnetic order, or give one to a crystal that really has none.", "With a U, an order of the d orbitals can distort a crystal far more than it really does."], "caution": "The crystal's structure or ground state is in some doubt; see the notes after the results.", "structure": {"cell": {"a": 5.896, "c": 8.3}, "sites": [["Ba", "4d", 0, 0.5, 0.25], ["Ce", "2a", 0, 0, 0], ["Cr", "2b", 0, 0, 0.5], ["O", "4e", 0, 0, 0.271], ["O", "8h", 0.2659, 0.2659, 0]], "relaxed_in": "r²SCAN+U (U = 1 eV on Ce and 1 eV on Cr)", "starting_structure": "a calculated one from the Alexandria database"}, "values": {"filled_shells": {"Ba 5p": {"electrons_per_atom": 5.9, "centre_eV": -11.25, "lower_mark_eV": -11.5, "upper_mark_eV": -10.4}, "Ce 5d": {"electrons_per_atom": 1.7, "centre_eV": -3.18, "lower_mark_eV": -6.9, "upper_mark_eV": -1.6}, "Ce 4f": {"electrons_per_atom": 0.9, "centre_eV": -1.88, "lower_mark_eV": -3.2, "upper_mark_eV": -0.9}, "Cr 3d": {"electrons_per_atom": 3.9, "centre_eV": -2.97, "lower_mark_eV": -4.4, "upper_mark_eV": -0.3}, "O 2p": {"electrons_per_atom": 5.0, "centre_eV": -2.33, "lower_mark_eV": -4.1, "upper_mark_eV": -0.9}}, "shares_within_0.3_eV_of_the_valence_band_top_percent": {"Cr 3d": 47, "O 2p": 42, "Ba 5d": 3, "Ce 4f": 3, "Ce 5d": 1, "the rest": 3}, "shares_within_0.3_eV_of_the_conduction_band_bottom_percent": {"Cr 3d": 65, "O 2p": 22, "Ce 4f": 5, "Ba 5d": 3, "Ce 5d": 2, "the rest": 3}, "shares_of_the_highest_filled_state_percent": {"O 2p": 47, "Cr 3d": 46, "Ba 5d": 2, "Ce 4f": 2, "the rest": 3}, "shares_of_the_lowest_empty_state_percent": {"Cr 3d": 66, "O 2p": 18, "Ce 5d": 7, "Ce 4f": 3, "Ba 5d": 2, "the rest": 3}}, "ground_state": {"method": "r²SCAN+U", "program": "dft", "energy_above_hull_meV_per_atom": 43, "magnetic_order": "antiferromagnetic", "kind_of_order_is_decided_in_this_method": false}, "notes_on_the_results": {"notes": ["The highest energy at which Ba 5p holds most of the states is −10.99 eV, and the next band begins 6.10 eV above that.", "The remaining notes are on the crystal's structure and ground state.", "The crystal's structure is within 0.1 Å of space group Fm-3m.", "The crystal's relaxation began in space group Fm-3m with 10 atoms in the primitive cell, and didn't keep that symmetry.", "The magnetic order is undecided, since the lowest states are too close to rank with confidence.", "The gap depends on the order: in r²SCAN+U and on the same k-points, another state, with a net moment of 2.0 μB per formula unit, has a gap that is 0.20 eV narrower.", "The electrons with a U may settle in several states, and this is the lowest that a search found in this cell.", "In our tests on oxides of tetravalent or pentavalent Cr, so narrow a gap in r²SCAN with a U was typically a quarter of HSE06's. So it may be several times too narrow, though the only one that we could set against measurement was too wide."]}, "run_times": {"this_property": ["r²SCAN+U single point with density of states, 2 runs (20 atoms, 108 k-points, 726-point k-mesh for the density of states, spin-polarised): 3.6 to 8.7 min each on 16 vCPUs (Intel Xeon).", "Of these, the runs added for the analysis of the shells (methods run: r²SCAN+U) used 2.3 vCPU-hours.", "Of these, the runs added for the analysis of the band edges (methods run: r²SCAN+U) used 58 vCPU-minutes.", "A calculation may also rest on runs that weren't added for it."]}}